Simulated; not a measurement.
{"formula": "Mn4NiIrAl2", "space_group": "P-4m2", "property": "Mössbauer parameters", "of": {"nucleus": "193Ir"}, "method": {"name": "r²SCAN", "program": "dft", "known_error": "These runs use the DFT code's usual PAW data, as the ground state did."}, "notes": ["The hyperfine field rests on the calculated magnetic order, leaves out its orbital and dipolar parts, which can be as large, and isn't given as a value. It has hardly been tested at this nucleus, and may be several times off.", "Spin–orbit coupling is left out, which can move the gradients at and beside Ir. In our tests it moved some heavy elements' by next to nothing, and Bi's in Bi₂Se₃ by over half.", "The gradients are those of the magnetic state, whose order, uneven filling of the orbitals or slight distortion can give a site a gradient or an asymmetry that the structure's symmetry forbids.", "The remaining notes are on the crystal's structure and ground state.", "A non-collinear magnetic order, of which none was calculated, may be lower.", "r²SCAN can give a metal moments that are too large, or that the real one lacks, and can choose the wrong order.", "r²SCAN's large moments on Mn made several metals' volumes over 5% too large in our tests."], "structure": {"cell": {"a": 4.303, "c": 5.764}, "sites": [["Mn", "1a", 0, 0, 0], ["Mn", "1c", 0.5, 0.5, 0.5], ["Mn", "2g", 0, 0.5, 0.2352], ["Ni", "1b", 0.5, 0.5, 0], ["Ir", "1d", 0, 0, 0.5], ["Al", "2g", 0, 0.5, 0.7555]], "relaxed_in": "r²SCAN", "starting_structure": "a calculated one from the Open Quantum Materials Database"}, "values": {"sites": {"Ir": {"isomer_shift_mm_per_s": 0.52, "quadrupole_splitting_mm_per_s": -0.6, "Vzz_1e21_V_per_m2": -3.87, "asymmetry": 0, "Vzz_axis": "along c (towards a neighbouring Mn)", "contact_hyperfine_field_T": null}}}, "ground_state": {"method": "r²SCAN", "program": "dft", "energy_above_hull_meV_per_atom": 18, "magnetic_order": "ferrimagnetic"}, "notes_on_the_results": {"notes": ["The parameters are for atoms at rest. Velocities are for the γ ray of 73 keV. The splitting has the sign of eQVzz, for the ground level's tabulated quadrupole moment Q of +751 mb (Stone, IAEA, INDC(NDS)-0833, 2021).", "At Ir the calculation gives a contact hyperfine field of −74.5 T, counted as positive along the crystal's net spin moment.", "By Löwdin's projections in the DFT code, Ir's d orbitals hold 8.19 electrons, and dxy + dx²−y² − (dxz + dyz)/2 − dz² is +0.06, with z along the axis of Vzz. These counts move charge from anions to cations, so they compare only between sites with like neighbours, and to about 0.03 electron. A positive imbalance makes Vzz more positive, but uneven p orbitals, which aren't counted, often outweigh it.", "The isomer shift is against Ir metal, from the density at the nucleus by a straight line that is fitted to the measured shifts of 7 sites. So few sites make the known error itself unsure, and five of them are complex ions, which we calculated in salts of our own choice."]}, "run_times": {"this_property": ["r²SCAN single point with electric field gradients (8 atoms, 3,872 k-points, spin-polarised): 2.0 min on 16 vCPUs (Intel Xeon).", "r²SCAN single point with electric field gradients on a coarser k-mesh as a check (8 atoms, 1,694 k-points, spin-polarised): 2.3 min on 4 vCPUs (Intel Xeon).", "r²SCAN single point (8 atoms, 768 k-points, spin-polarised): 2.8 min on 4 vCPUs (Intel Xeon).", "Together these used 53 vCPU-minutes."]}}